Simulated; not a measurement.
{"formula": "Ce5NdN6", "space_group": "C2/m", "property": "electric field gradients and quadrupole couplings", "method": {"name": "r²SCAN", "program": "our DFT code", "known_error": "In our tests on 74 crystals, none a known magnet or with a U, 83 quadrupole couplings lay typically 10% from the measured ones, but small ones can be far off, and in four salts with nearly degenerate d orbitals Fe's Mössbauer splittings were mostly 1.6 to 3 times too large."}, "notes": ["The gradients are for atoms at rest. Vzz is the tensor's principal value of largest size. A coupling is the size of eQVzz/h, for the isotope's tabulated quadrupole moment Q (Stone, IAEA, INDC(NDS)-0833, 2021). A site's number counts its element's sites in the structure's order.", "Spin–orbit coupling is left out, which can move the gradients at and beside Ce. In our tests it moved some heavy elements' by next to nothing, and Bi's in Bi₂Se₃ by over half.", "The gradients are those of the magnetic state, whose order, uneven filling of the orbitals or slight distortion can give a site a gradient or an asymmetry that the structure's symmetry forbids. Where it makes a site's atoms differ, the largest is given. An NQR line leaves out the hyperfine field of that order, which would split it.", "In our tests on five metals of lanthanides with 4f in the core, each relaxed in both codes, our DFT code's and VASP's gradients at atoms other than the lanthanide and Pt differed by up to a quarter, and small ones and their asymmetries by more.", "Any hyperfine field from the 4f moments of Nd is left out.", "The remaining notes are on the crystal's structure and ground state.", "Nd is calculated as trivalent, with its 4f electrons held in the core, so their moment and levels are left out. Its PAW file is pslibrary's, regenerated with an added f projector that was set by agreement with VASP.", "r²SCAN leaves the 4f electron of trivalent Ce at the Fermi level, which can make an insulator a metal. A partly filled 4f shell has several states in r²SCAN, and a calculation can end in one that is up to 0.1 eV per atom above the lowest.", "r²SCAN can give a metal moments that are too large, or that the real one lacks, and can choose the wrong order."], "caution": "Some of these results are doubtful; see the notes after them.", "values": {"sites": {"Ce1": {"Vzz_1e21_V_per_m2": null}, "Ce2": {"Vzz_1e21_V_per_m2": null}, "Ce3": {"Vzz_1e21_V_per_m2": null}, "Nd": {"Vzz_1e21_V_per_m2": null}, "N1": {"Vzz_1e21_V_per_m2": 0.17, "asymmetry": 0.81, "Vzz_axis": "along its bonds to Ce and Nd", "isotope": "14N", "quadrupole_coupling_size_MHz": 0.084, "highest_NQR_line_MHz": 0.08}, "N2": {"Vzz_1e21_V_per_m2": 0.17, "asymmetry": 0.37, "Vzz_axis": "at 13° to its shortest bond (to Ce)", "isotope": "14N", "quadrupole_coupling_size_MHz": 0.083, "highest_NQR_line_MHz": 0.07}}}, "structure": {"cell": {"a": 6.232, "b": 10.791, "c": 6.232, "beta": 109.48}, "sites": [["Ce", "2a", 0, 0, 0], ["Ce", "4g", 0, 0.3334, 0], ["Ce", "4h", 0, 0.1667, 0.5], ["Nd", "2d", 0, 0.5, 0.5], ["N", "4i", 0.2447, 0, 0.754], ["N", "8j", 0.2452, 0.17, 0.2459]], "relaxed_in": "r²SCAN", "starting_structure": "a calculated one from the Alexandria database"}, "ground_state": {"method": "r²SCAN", "program": "our DFT code", "energy_above_hull_meV_per_atom": 2, "magnetic_order_without_the_4f_moments_of_Nd": "ferromagnetic", "kind_of_order_is_decided_in_this_method": false}, "notes_on_the_results": {"notes": ["In 10²¹ V/m², Vzz comes out as +3.37 (asymmetry 0.86) at Ce1, +2.11 (asymmetry 0.31) at Ce2 and −1.52 (asymmetry 0.05) at Ce3. That isn't given as a value, since the f shell may be partly filled, and this calculation can't be relied on for which of its orbitals are filled.", "In 10²¹ V/m², Vzz comes out as +0.16 (asymmetry 0.47) at Nd. That isn't given as a value, since the 4f electrons are frozen as a round shell, which leaves out their own gradient.", "By Löwdin's projections, N1's p orbital along the axis of Vzz holds 1.37 electrons, and the two across it 1.37 each on average; N2's p orbital along the axis of Vzz holds 1.37 electrons, and the two across it 1.37 each on average. These counts move charge from anions to cations, so they compare only between sites with like neighbours, and to about 0.03 electron. In our tests an imbalance of under 0.2 electron followed the gradient poorly.", "Where the asymmetry is near 1, Vzz's sign and axis say little.", "The remaining notes are on the crystal's structure and ground state.", "The magnetic order is undecided, since the lowest states are too close to rank with confidence."]}, "run_times": {"this_property": ["Our DFT code, r²SCAN single point with electric field gradients, 2 runs (12 atoms, spin-polarised): 98 s (8×8×8 k-mesh) and 3.8 min (10×10×10 k-mesh) on 16 vCPUs (Intel Xeon).", "Our DFT code, r²SCAN single point (12 atoms, 8×8×8 k-mesh, spin-polarised): 1.7 min on 16 vCPUs (Intel Xeon).", "Together these used 1.9 vCPU-hours."]}}